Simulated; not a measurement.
{"formula": "LiMnAs2O7", "space_group": "P1", "property": "magnetic ground state among collinear orders", "method": {"name": "r²SCAN+U (U = 1.7 eV on Mn)", "program": "dft", "known_error": "On oxides and halides with a U in our tests, it told rightly whether a magnet has a net moment or is an antiferromagnet in 158 of 184, missed measured ordered moments by 0.3 μB on average, and gave an order to 10 of 11 that really have none. Its competing phases and elements may have used any of our builds. Put on one zero, their energies agreed within 0.13 meV per atom in nine of ten, but about one magnetic run in fifty ended in another state."}, "notes": ["The moments are spins alone, and a site's is that within a sphere whose radius is about 0.4 of its atom's shortest bond.", "A label such as O3 counts that element's sites, in the structure's order.", "In our tests on oxides, the gap in r²SCAN with a U missed measured ones by 0.5 eV on average, and was about as often too wide as too narrow."], "caution": "Some of these results are doubtful; see the notes after them.", "structure": {"cell": {"a": 4.731, "b": 5.205, "c": 5.475, "alpha": 103.83, "beta": 95.24, "gamma": 99.9}, "sites": [["Li", "1a", 0, 0, 0], ["Mn", "1a", 0.0242, 0.3341, 0.5841], ["As", "1a", 0.4382, 0.8825, 0.4538], ["As", "1a", 0.625, 0.436, 0.0152], ["O", "1a", 0.2094, 0.0641, 0.3595], ["O", "1a", 0.3069, 0.6413, 0.5863], ["O", "1a", 0.3055, 0.2428, 0.8767], ["O", "1a", 0.548, 0.7498, 0.1644], ["O", "1a", 0.7524, 0.0463, 0.6428], ["O", "1a", 0.8036, 0.307, 0.2157], ["O", "1a", 0.8525, 0.5695, 0.832]], "relaxed_in": "r²SCAN+U (U = 1.7 eV on Mn)", "starting_structure": "a calculated one from the Alexandria database"}, "values": {"magnetic_order": "antiferromagnetic", "kind_of_order_is_decided_in_this_method": true, "net_moment_μB_per_formula_unit": 0.0, "site_moments_μB": {"Mn": [3.33, -3.33], "O3": [0.04, -0.04]}, "list_of_orders": [{"order": "the ground state's order (spins opposed in none of the Mn–Mn pairs at 4.73 Å, none at 5.20 Å and all at 5.47 Å)", "energy_meV_per_magnetic_atom": -5.3}, {"order": "spins opposed in all of the Mn–Mn pairs at 4.73 Å, all at 5.20 Å and none at 5.47 Å", "energy_meV_per_magnetic_atom": -4.8}, {"order": "spins opposed in none of the Mn–Mn pairs at 4.73 Å, all at 5.20 Å and all at 5.47 Å", "energy_meV_per_magnetic_atom": -3.7}, {"order": "spins opposed in all of the Mn–Mn pairs at 4.73 Å, all at 5.20 Å and all at 5.47 Å", "energy_meV_per_magnetic_atom": -2.0}, {"order": "parallel spins", "energy_meV_per_magnetic_atom": 0}]}, "ground_state": {"method": "r²SCAN+U", "program": "dft", "energy_above_hull_meV_per_atom": 14}, "notes_on_the_results": {"notes": ["By their coarse meshes of k-points, the list's energies can be several meV off.", "Spins are parallel out to 5.20 Å, and opposed in all of the Mn–Mn pairs at 5.47 Å and in none at 6.40 Å. The spins form alternating (001) layers, 5.3 Å apart.", "This is the lowest state found from eight collinear starts. The list's distances and energies, per Mn, are from rougher runs with fewer k-points, on the structure relaxed from parallel spins. With the full k-points, and relaxed only where that promised a gain, this state lies 5.3 meV per Mn below parallel spins. Relaxing this order promised next to no gain, so its structure is the one to which the parallel start relaxed. The list leaves out further states, from −1.8 up.", "The electrons with a U may settle in several states, and this is the lowest that a search found in this cell."]}}